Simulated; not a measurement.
{"formula": "LaAgZn2Al", "space_group": "Imm2", "property": "relaxed structure and formation energy", "method": {"name": "r²SCAN", "program": "dft", "known_error": "On alloys and other crystals with few anions or none in our tests, it missed measured formation enthalpies by 0.05 eV per atom and volumes by 1.5% on average. Its competing phases and elements may have used any of our builds. Put on one zero, their energies agreed within 0.13 meV per atom in nine of ten, but about one magnetic run in fifty ended in another state."}, "notes": ["A learned potential took the relaxation's first steps, and DFT finished it. No distortion of lower symmetry was looked for, except any that an order of spins or orbitals brings, so the crystal may be unstable against one.", "The hull is built from a list of measured and predicted phases of these elements, in the same method. Most of those were relaxed by a learned potential and then loosely by DFT, which in a few left the potential's cell as it was.", "In our tests the cohesive energies of 22 transition metals missed by 0.4 eV per atom on average, and a compound carries its elements' errors in proportion.", "The states at the Fermi level are averaged over about 0.1 eV.", "A label such as Zn1 counts that element's sites, in the structure's order.", "The formation energy is relative to double hcp La, fcc Ag, hcp Zn and fcc Al.", "Our list of phases has no other structure of this formula, so none was compared."], "structure": {"cell": {"a": 4.481, "b": 4.478, "c": 10.228}, "sites": [["La", "2a", 0, 0, 0], ["Ag", "2b", 0, 0.5, 0.2471], ["Zn", "2a", 0, 0, 0.3784], ["Zn", "2b", 0, 0.5, 0.7504], ["Al", "2a", 0, 0, 0.6209]], "relaxed_in": "r²SCAN", "before_relaxation": {"source": "a calculated one from the Alexandria database", "space_group": "Imm2", "cell": {"a": 4.479, "b": 4.487, "c": 10.403}, "sites": [["La", "2a", 0, 0, 0], ["Ag", "2b", 0, 0.5, 0.2466], ["Zn", "2a", 0, 0, 0.3803], ["Zn", "2b", 0, 0.5, 0.7488], ["Al", "2a", 0, 0, 0.6191]]}}, "values": {"formation_energy_eV_per_atom": -0.358, "energy_above_hull_meV_per_atom": 49, "cohesive_energy_eV_per_atom": 3.02, "band_gap_eV": 0.0, "states_at_fermi_level_per_eV_per_atom": 0.54, "unenhanced_sommerfeld_coefficient_mJ_per_K2_per_mol_of_atoms": 1.28, "density_g_per_cm3": 6.55, "volume_Å3_per_atom": 20.52, "magnetic_order": "none", "dimensions_of_bonding": 3, "is_polar": true, "nearest_neighbours_Å": {"Zn–Al": 2.48, "Ag–Al": 2.59, "Zn–Zn": 2.6, "La–Ag": 3.38}, "neighbours": {"La": "4 Ag (2 at 3.38 and 2 at 3.42 Å), 8 Zn at 3.40 Å and 4 Al at 3.40 Å", "Ag": "2 Al at 2.59 Å, 6 Zn (2 at 2.61 and 4 at 3.17 Å) and 4 La (2 at 3.38 and 2 at 3.42 Å)", "Zn1": "1 Al at 2.48 Å, 2 Zn at 2.60 Å, 2 Ag at 2.61 Å and 4 La at 3.40 Å", "Zn2": "2 Zn at 2.60 Å, 2 Al at 2.60 Å, 4 Ag at 3.17 Å and 4 La at 3.40 Å [distorted cuboctahedron]", "Al": "3 Zn (1 at 2.48 and 2 at 2.60 Å), 2 Ag at 2.59 Å and 4 La at 3.40 Å"}, "lowest_mixture_of_other_formulas": [{"formula": "LaZn2Al2", "space_group": "I4/mmm", "share_of_atoms": 0.5, "formation_energy_eV_per_atom": -0.507, "structure_is_from": "the Materials Project"}, {"formula": "La14Ag51", "space_group": "P-6", "share_of_atoms": 0.249, "formation_energy_eV_per_atom": -0.253, "structure_is_from": "the Materials Project"}, {"formula": "LaZn4", "space_group": "Cmcm", "share_of_atoms": 0.21, "formation_energy_eV_per_atom": -0.372, "structure_is_from": "the Materials Project"}, {"formula": "La2Ag2Zn15", "space_group": "R-3m", "share_of_atoms": 0.041, "formation_energy_eV_per_atom": -0.282, "structure_is_from": "Alexandria"}], "energy_above_that_mixture_meV_per_atom": 49}, "notes_on_the_results": {"notes": ["No lower state came from starting with parallel or opposed spins."]}, "run_times": {"relaxation_and_ground_state": ["The learned potential PET-MAD, first guess at the structure, which DFT may not use (5 atoms): 13 s on 4 vCPUs (AMD EPYC).", "r²SCAN single point, 10 runs: from 8 s (5 atoms, 320 k-points, light settings) to 37 s (10 atoms, 160 k-points, spin-polarised, light settings) on 4 vCPUs (AMD EPYC), summing to 2.4 min.", "r²SCAN single point, 3 runs (10 atoms, spin-polarised, light settings): from 13 s (216 k-points) to 16 s (240 k-points) on 16 vCPUs (AMD EPYC), summing to 43 s.", "r²SCAN relaxation (5 atoms, 432 k-points, 5 steps): 19 s on 4 vCPUs (AMD EPYC).", "r²SCAN relaxation (5 atoms, 864 k-points, 5 steps): 13 s on 16 vCPUs (AMD EPYC).", "r²SCAN single point with band energies (5 atoms, 432 k-points, bands at 348 k-points): 27 s on 4 vCPUs (AMD EPYC).", "Together these used 28 vCPU-minutes."]}}